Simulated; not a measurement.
{"formula": "CaAl2O(BO3)2", "space_group": "R-3c", "property": "point defect", "of": {"defect": "interstitial H"}, "method": {"name": "HSE06 supercell at one k-point, with the atoms held where r²SCAN left them after a search in PBEsol, and corrected for its size", "program": "VASP 6.6.1, with our DFT code for the band gap and the permittivities, and pydefect 0.10.1 for the correction", "known_error": "Hydrogen's levels were 0.09 eV from measured ones on average in eight semiconductors, though in wide gaps it came out deep where a shallow state is also seen."}, "notes": ["Charges from +1 to −1 were calculated, in a supercell of 96 atoms whose images lie 9.6 Å apart. There, at one mean-value k-point, away from Γ, VASP relaxed eleven defect structures with PBEsol, and then, with r²SCAN, the best at each charge that the defect held. A relaxation stops, often at its first step in the second functional, once it is predicted to gain under 4 meV more in the first or 8 meV in the second, and that gain is counted. One that runs out of steps may have up to 50 meV left. The size correction (after Kumagai and Oba) uses a static permittivity of 4.1 to 6.3 by axis.", "Only its likeliest places were calculated, so a lower one may have been missed. Only the nearest neighbours are listed, so longer bonds may be left out.", "The remaining notes are on the crystal's structure and ground state.", "The gap in r²SCAN is typically 20 to 30% too narrow, by our tests."], "caution": "Some of these results are doubtful; see the notes after them.", "structure": {"cell": {"a": 4.821, "c": 46.675}, "sites": [["Ca", "6b", 0, 0, 0], ["Al", "12c", 0, 0, 0.2141], ["B", "12c", 0, 0, 0.1343], ["O", "6a", 0, 0, 0.25], ["O", "36f", 0.0316, 0.4032, 0.0314]], "relaxed_in": "r²SCAN", "starting_structure": "a calculated one from the Materials Project"}, "values": {"host_band_gap_eV": 6.59, "stable_charges": [1, -1], "transition_levels": [{"charges": "+1/-1", "above_valence_band_eV": 4.13, "below_conduction_band_eV": 2.46}]}, "ground_state": {"method": "r²SCAN", "program": "our DFT code", "energy_above_hull_meV_per_atom": 20, "magnetic_order": "none"}, "notes_on_the_results": {"notes": ["VASP then ran HSE06 on three of the defect's structures and on the perfect cell, with the atoms held. Those are the states that were stable in r²SCAN or might become so, and the hybrid hasn't tested any other charge. The valence-band top is the perfect cell's highest level, moved by r²SCAN's step from its k-point to the true top, and the gap of 6.6 eV is HSE06's by our DFT code.", "As the Fermi level rises through the gap, the defect's charge goes from +1 to −1. (+1/−1) lies 4.13 eV above the valence-band top and 2.46 eV below the conduction-band bottom. It takes more than one electron at once (negative U), and there the charge 0 lies 1.53 eV higher.", "Counting from the valence-band top, the study from r²SCAN's energies, in the same gap, has (+1/−1) at 4.02 eV.", "At a charge of +1, it has 1 O at 0.98 Å. At a charge of −1, it has 1 B at 1.23 Å.", "HSE06 often makes so wide a gap too narrow, by a few tenths of an eV or, in the widest, by over 2 eV, so levels may lie further from one edge or both than is given, and one just inside the true gap may be missed."]}, "run_times": {"this_property": ["Our DFT code, r²SCAN single point (24 atoms, 49 k-points): 8 s on 4 vCPUs (Intel Xeon 6975P-C).", "Our DFT code, HSE06 single point (24 atoms, 16 k-points): 17 s on 16 vCPUs (AMD EPYC).", "Our DFT code, r²SCAN single point with band energies (24 atoms, 100 k-points, bands at 4 k-points): 10 s on 4 vCPUs (AMD EPYC).", "Our DFT code, r²SCAN DFPT Γ-point phonons, permittivity and Born charges with their ground state (24 atoms, 49 k-points, further k-points of its own for the field's response): 34 s on 16 vCPUs (AMD EPYC).", "pydefect, finite-size charge corrections, 13 runs: 2 to 4 s each on 4 vCPUs, summing to 37 s.", "Its runs, timed or not, include those on the perfect crystal, and the semilocal search for the defect's structures."]}}